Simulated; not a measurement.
{"formula": "Pd7SbP2", "space_group": "I4/mmm", "property": "electric field gradients and quadrupole couplings", "method": {"name": "r²SCAN", "program": "dft", "known_error": "In our tests on 74 crystals, 83 quadrupole couplings of various elements lay typically 10% from the measured ones, and within 25% four times in five, though small ones can be far off."}, "notes": ["The gradients are for atoms at rest. Vzz is the tensor's principal value of largest size. A coupling is the size of eQVzz/h, for the isotope's tabulated quadrupole moment Q (Stone, IAEA, INDC(NDS)-0833, 2021). A site's number counts its element's sites in the structure's order.", "Spin–orbit coupling is left out, which can move the gradients at and beside Sb. In our tests it moved some heavy elements' by next to nothing, and Bi's in Bi₂Se₃ by over half."], "caution": "Some of these results are doubtful; see the notes after them.", "values": {"sites": {"Pd1": {"Vzz_1e21_V_per_m2": null}, "Pd2": {"Vzz_1e21_V_per_m2": null}, "Pd3": {"Vzz_1e21_V_per_m2": null}, "Sb": {"Vzz_1e21_V_per_m2": 5.61, "asymmetry": 0.0, "Vzz_axis": "along c", "isotope": "121Sb", "quadrupole_coupling_size_MHz": 73.6, "highest_NQR_line_MHz": 22.1}, "P": {"Vzz_1e21_V_per_m2": 0.92, "asymmetry": 0.0}}}, "structure": {"cell": {"a": 4.006, "c": 19.51}, "sites": [["Pd", "2a", 0, 0, 0], ["Pd", "4d", 0, 0.5, 0.25], ["Pd", "8g", 0, 0.5, 0.1071], ["Sb", "2b", 0, 0, 0.5], ["P", "4e", 0, 0, 0.1739]], "relaxed_in": "r²SCAN", "starting_structure": "a calculated one from the Alexandria database"}, "ground_state": {"method": "r²SCAN", "program": "dft", "energy_above_hull_meV_per_atom": 20, "magnetic_order": "none"}, "notes_on_the_results": {"notes": ["In 10²¹ V/m², Vzz comes out as −4.23 (asymmetry 0.00) at Pd1, −0.67 (asymmetry 0.00) at Pd2 and −1.17 (asymmetry 0.90) at Pd3. That isn't given as a value, since it's what is left of large parts that cancel, on which our codes have disagreed.", "By Löwdin's projections, Sb's p orbital along the axis of Vzz holds 1.10 electrons, and the two across it 1.11 each on average. These counts move charge from anions to cations, so they compare only between sites with like neighbours, and to about 0.03 electron. In our tests an imbalance of under 0.2 electron followed the gradient poorly.", "At P, a coarser mesh of k-points may change the gradient by up to a quarter, or by 0.04 × 10²¹ V/m² where it is small.", "Where the asymmetry is near 1, Vzz's sign and axis say little."]}, "run_times": {"this_property": ["r²SCAN single point with electric field gradients, 2 runs (10 atoms): 12 s (1,600 k-points) and 15 s (2,700 k-points) on 16 vCPUs (AMD EPYC).", "r²SCAN single point (10 atoms, 576 k-points): 19 s on 4 vCPUs (AMD EPYC).", "Together these used 8.5 vCPU-minutes."]}}